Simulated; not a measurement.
{"formula": "TmCd3", "space_group": "Cmcm", "property": "orbital make-up of the electronic states", "method": {"name": "r²SCAN, with Löwdin's projections of the states", "program": "our DFT code", "known_error": "In our tests on 61 crystals, our DFT code and VASP agreed within 0.05 eV on a centre and 1 point on a share nine times in ten, but another choice of orbitals often changes a share by 10 to 60% of itself, and typically moves a centre by 0.1 eV, or by 0.3 for an early metal's d and 0.7 for a metal's p."}, "notes": ["Our DFT code projects the states on free atoms' orbitals, made orthogonal by Löwdin's method, and our own script averages over energy, so counts and shares are approximate.", "A shell's centre is the mean energy of the middle 80% of its filled states, over all its element's atoms, and its marks are the means around their 10% and 90% points. Its count includes its share of the bonds, so a formally empty shell has one too.", "In our tests against measurement (in arXiv:1505.05245 and arXiv:2007.11150), r²SCAN put the d states of Zn and Cd 1.6 to 3.2 eV too high.", "Energies are from the Fermi level, and states are counted down to −17 eV. A shell may have gaps between its marks, so its centre is a mean and needn't be a level. Weight in a distant band can pull a mark far out, and the centre too.", "Densities of states are of both spins, and are converged to about 5%, except beside narrow peaks and in dips. Those at the Fermi level are averaged over about 0.1 eV, so beside a steep edge they take in its tail.", "The d shell of Tm is wide enough to take in part of the neighbours' states, so its weight in the filled states and at the Fermi level can be too high.", "The remaining notes are on the crystal's structure and ground state.", "Tm is calculated as trivalent, with its 4f electrons held in the core, so their moment and levels are left out. Its PAW file is pslibrary's, regenerated with an added f projector that was set by agreement with VASP."], "caution": "Some of these results are doubtful; see the notes after them.", "values": {"filled_shells": {"Tm 5d": {"electrons_per_atom": 2.8, "centre_eV": -1.75, "lower_mark_eV": -5.5, "upper_mark_eV": -0.3}, "Cd 4d": {"electrons_per_atom": 10.0, "centre_eV": -9.16, "lower_mark_eV": -9.7, "upper_mark_eV": -8.7}}, "states_at_the_fermi_level_per_eV_per_atom": 0.4, "mean_states_per_eV_per_atom_in_ranges_from_the_fermi_level": {"−1.5 to 0 eV": 0.49, "−0.3 to 0 eV": 0.49, "0 to 0.3 eV": 0.38, "0 to 1.5 eV": 0.42}, "shares_at_the_fermi_level_percent": {"Tm 5d": 58, "Cd 4d": 2, "the rest": 40}, "states_at_the_fermi_level_per_eV_per_atom_of_its_element": {"Tm 5d": 0.92, "Cd 4d": 0.009}}, "structure": {"cell": {"a": 7.092, "b": 10.674, "c": 4.785}, "sites": [["Tm", "4c", 0, 0.1325, 0.25], ["Cd", "4c", 0, 0.677, 0.25], ["Cd", "8g", 0.2149, 0.4047, 0.25]], "relaxed_in": "r²SCAN", "starting_structure": "a measured one from the Crystallography Open Database"}, "ground_state": {"method": "r²SCAN", "program": "our DFT code", "energy_above_hull_meV_per_atom": 0, "magnetic_order_without_4f_moments": "none"}, "notes_on_the_results": {"notes": ["Within 1.5 eV of the Fermi level the density of states, per eV and atom and averaged over about 0.1 eV, is highest (0.63) at −0.80 eV. Within 1.5 eV of the Fermi level it is lowest (0.38) at +0.10 eV.", "The rest of the states lies in shells that aren't named, such as most elements' outer s, or in no orbital, as between the atoms. At the Fermi level it is so large that the named shells are a poor description. Most metals' empty p shells aren't projected on, so their neighbours' counts and shares take in part of that weight.", "The remaining notes are on the crystal's structure and ground state.", "Only estimates put some other structures of this formula higher, so one may still be lower. They rest on stored DFT results in VASP's r²SCAN, shifted by a fit to the scale of our DFT code's r²SCAN. Only the shift depends on structures that a learned potential relaxed."]}, "run_times": {"this_property": ["Our DFT code, r²SCAN single point with density of states (8 atoms, 288 k-points, 1,694-point k-mesh for the density of states): 25 s on 16 vCPUs (AMD EPYC)."]}}